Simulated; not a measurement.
{"formula": "BaIrGa", "space_group": "P4/nmm", "property": "plasma frequency and Fermi velocity", "method": {"name": "r²SCAN+rVV10", "program": "The DFT code and BoltzTraP2 26.3.1", "known_error": "In our tests on 28 metals, its plasma frequencies missed the measured ones by 13% in the median and were mostly too high, most of all in the magnets Fe and FeSn, at 1.7 and 2.6 times the measured."}, "notes": ["BoltzTraP2 interpolated the bands from 5544 irreducible k-points. The sums over the Fermi surface are at 300 K, without spin–orbit coupling. The plasma frequency is Drude's, unscreened. All electrons are taken to have one mean free path λ, which isn't calculated. Correlations that make electrons heavier are left out."], "caution": "Some of these results are doubtful; see the notes after them.", "values": {"plasma_frequency_eV": 0.59, "rms_fermi_velocity_1e5_m_per_s": 2.21, "resistivity_times_mean_free_path_1e-16_ohm_m2": 352, "lowest_plasma_frequency_eV": 0.41, "highest_plasma_frequency_eV": 0.66, "resistivity_times_mean_free_path_along_best_axis_1e-16_ohm_m2": 293, "resistivity_times_mean_free_path_along_worst_axis_1e-16_ohm_m2": 592}, "structure": {"origin_choice": 2, "cell": {"a": 4.424, "c": 8.009}, "sites": [["Ba", "2c", 0.25, 0.25, 0.3036], ["Ir", "2a", 0.75, 0.25, 0], ["Ga", "2c", 0.25, 0.25, 0.8497]], "relaxed_in": "r²SCAN+rVV10", "starting_structure": "a calculated one from the Alexandria database"}, "ground_state": {"method": "r²SCAN+rVV10", "program": "dft", "energy_above_hull_meV_per_atom": 1, "magnetic_order": "none"}, "notes_on_the_results": {"notes": ["The plasma frequency is 0.66 eV in the ab plane and 0.41 along c, with a root mean square of 0.59. On their own k-mesh, these sums have 0.071 states per eV and atom at the Fermi level.", "The resistivity times λ is 293 × 10⁻¹⁶ Ω m² in the ab plane and 592 along c, with a harmonic mean of 352.", "In this method it has few carriers, whose number rests on a slight overlap of the bands, so these figures are only rough.", "The remaining notes are on the crystal's structure and ground state.", "The ground state's bands, in r²SCAN+rVV10, touch or overlap only slightly, and that functional can close a real gap.", "Spin–orbit coupling takes the ground state's density of states at the Fermi level from 0.09 to 0.19 per eV per atom."]}, "run_times": {"this_property": ["r²SCAN+rVV10 single point with band energies (6 atoms, 294 k-points, bands at 60 k-points): 11 s on 4 vCPUs (AMD EPYC).", "r²SCAN+rVV10 single point with band energies, 12 runs (6 atoms, 294 k-points): from 8 s (bands at 135 k-points) to 71 s (bands at 1,848 k-points) on 16 vCPUs, summing to 3.7 min.", "BoltzTraP2, band interpolation and Boltzmann transport, 5 runs (6 atoms, 5 bands): from 3 s (60 irreducible k-points) to 35 s (2,040 irreducible k-points) on 4 vCPUs (AMD EPYC), summing to 49 s.", "BoltzTraP2, band interpolation and Boltzmann transport (6 atoms, 5 bands, 5,544 irreducible k-points): 2.5 min on 32 vCPUs (Intel Xeon).", "Together these used 2.4 vCPU-hours."]}}